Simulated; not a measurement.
{"formula": "WSe2", "space_group": "P6_3/mmc", "property": "point defect", "of": {"defect": "Sb on W's site"}, "method": {"name": "HSE06 supercell at one k-point, with the atoms relaxed from where r²SCAN+rVV10 left them after a search in PBEsol, and corrected for its size, with r²SCAN+rVV10's changes of energy in a larger supercell of 114 atoms", "program": "VASP 6.6.1, with our DFT code for the band gap and the permittivities, and pydefect 0.10.1 for the correction", "known_error": "This sort of defect wasn't checked systematically, but donors' levels deeper than 0.1 eV were 0.3 eV from measured ones on average, and anion vacancies' 0.5 eV; those tests had no larger supercell and no relaxation in the hybrid. This method failed a later check on impurities of many sorts, though it would have passed without the cases in Ge. It missed 11 of 52 measured levels, and we allowed at most a fifth. With each missed one put at a band edge, it was off by 17% of the gap on average, and a guess of mid-gap by 24%. That leaves out 54 more, which it hadn't settled or hadn't been run for. Of the 33 in hosts other than Ge it missed 2, and was off by 9%, against that guess's 24%."}, "notes": ["Charges from +1 to −3 were calculated, in a supercell of 54 atoms whose images lie 9.9 Å apart. There, at one mean-value k-point, away from Γ, VASP relaxed 23 defect structures with PBEsol, and then, with r²SCAN+rVV10, the best at each charge that the defect held. A relaxation stops, often at its first step in the second functional, once it is predicted to gain under 4 meV more in the first or 8 meV in the second, and that gain is counted. One that runs out of steps may have up to 50 meV left. The size correction (after Kumagai and Oba) uses a static permittivity of 6.4 to 14.6 by axis.", "Only the nearest neighbours are listed, so longer bonds may be left out.", "The remaining notes are on the crystal's structure and ground state.", "The gap in r²SCAN+rVV10 is typically 20 to 30% too narrow, by our tests."], "caution": "Some of these results are doubtful; see the notes after them.", "values": {"host_band_gap_eV": 1.52, "stable_charges": [0, -1], "transition_levels": [{"charges": "0/-1", "above_valence_band_eV": 0.55, "below_conduction_band_eV": 0.97}], "capture_of_a_carrier": {"charge_before": 0, "captures": "electron", "zero_phonon_line_eV": 0.97, "relaxation_energy_eV": 0.05, "mean_phonon_energy_meV": null, "huang_rhys_factor": null, "classical_barrier_to_nonradiative_capture_eV": null, "emission_peak_if_radiative_eV": 0.92, "emission_width_at_300_K_eV": 0.12}}, "structure": {"cell": {"a": 3.3, "c": 13.149}, "sites": [["W", "2c", "1/3", "2/3", 0.25], ["Se", "4f", "1/3", "2/3", 0.6233]], "relaxed_in": "r²SCAN+rVV10", "starting_structure": "a measured one from the Crystallography Open Database"}, "ground_state": {"method": "r²SCAN+rVV10", "program": "our DFT code", "energy_above_hull_meV_per_atom": 0, "magnetic_order": "none"}, "notes_on_the_results": {"notes": ["VASP then relaxed the perfect cell and five of the defect's structures in HSE06, on the same lattice but without dispersion forces. The perfect cell's atoms moved by up to 0.02 Å, which gained 0.13 eV, and the defect's structures were given the same moves beforehand. The valence-band top is the perfect cell's highest level, moved by r²SCAN's step from its k-point to the true top. The gap of 1.52 eV is HSE06's by our DFT code on r²SCAN's structure, plus the 0.02 eV by which relaxing widened it at the cell's k-point. These values leave out spin–orbit coupling, which narrows the ground state's gap by 0.08 eV.", "With r²SCAN+rVV10, VASP also relaxed the states that are stable or nearly so in a larger supercell, of 114 atoms whose images lie 14.4 Å apart, and corrected them likewise. That changed their energies by +0.14 eV at +1, −0.09 eV at 0, −0.30 eV at −1, −0.32 eV at −2 and −0.24 eV at −3. HSE06 wasn't run in that cell, and its energies at those charges are given the same changes. A still larger cell might move a level by up to as much again, either way.", "As the Fermi level rises through the gap, the defect's charge goes from 0 to −1. (0/−1) lies 0.55 eV above the valence-band top and 0.97 eV below the conduction-band bottom. No positive state was found to be stable in the gap (though the crossing (+1/0) lies only 0.13 eV inside the valence band).", "Counting from the valence-band top, the study from r²SCAN+rVV10's energies, in HSE06's gap of 1.50 eV on r²SCAN's structure, has (0/−1) at 0.52 eV; (−1/−2) at 1.38 eV.", "At a charge of 0, with one unpaired electron and 85% of the atoms' spin on four W, it has 6 Se at 2.60 to 2.77 Å and 2 W at 3.13 Å, where W had 6 Se at 2.52 Å and 2 W at 3.30 Å, and lies 0.3 Å off the site. At a charge of −1, it has 6 Se at 2.60 to 2.74 Å and 2 W at 3.14 Å, where W had 6 Se at 2.52 Å and 2 W at 3.30 Å, and lies 0.3 Å off the site.", "The defect's own relaxation in HSE06 gained 0.01 eV at +1, 0.01 eV at 0, 0.01 eV at −1, 0.01 eV at −2 and 0.01 eV at −3.", "At a charge of 0 the defect can capture an electron from the conduction-band bottom, which frees 0.97 eV. The atoms then move, by 1.3 amu^½ Å in mass-weighted distance, and give 0.05 eV to phonons, so the emission peaks at 0.92 eV. They relax too little within the cell for the phonons' energy to be told from noise, but by a classical estimate the band is 0.12 eV wide at half its height at 300 K. As it came, that energy is 21 meV, for a Huang–Rhys factor of 2.4, which is only for information. The two states' parabolas cross 4.3 eV up, which is the classical barrier to capture without light. Any error in HSE06's gap passes into these energies. With so little relaxation the barrier can't be told from noise either. In our one test, HSE06 put the emission of C in GaN 0.6 eV too low.", "The functionals r²SCAN+rVV10 and HSE06 agree that this defect can turn negative (an acceptor level), but not on its charges: in r²SCAN+rVV10 it is stable at a charge of 0, −1 and −2; in HSE06 at 0 and −1. A level counts here however deep it is, and needn't dope the crystal. The one level that can be compared is (0/−1): r²SCAN+rVV10 and HSE06 put it 35% and 36% of the way up their gaps, and differ by 1% of the gap. These results aren't independent: the hybrid starts from r²SCAN+rVV10's structures and spins and tries no other charge, and r²SCAN+rVV10 takes HSE06's band edges. The defect wasn't calculated in DD-RSH-CAM.", "Across a series of dopants on W's site in this crystal, r²SCAN+rVV10, HSE06 and DD-RSH-CAM mostly agree on the trend of the levels that all three give as values. Among 15 dopants, 109 pairs of those levels have the same charges and lie at least 5% of the gap apart in some functional, and all three put 108 of these pairs in the same order. That leaves out any level that one of them doesn't settle, on which they may agree less. On whether a dopant can turn positive, negative, both or neither anywhere in the gap, they agree for 13 of the 15 whose stable charges all three give."]}, "run_times": {"this_property": ["Our DFT code, r²SCAN single point, 2 runs (6 atoms): 4 s (363 k-points) and 6 s (98 k-points) on 4 vCPUs.", "Our DFT code, r²SCAN single point with band energies, 3 runs (6 atoms): from 4 s (98 k-points, bands at 27 k-points) to 15 s (243 k-points, bands at 4 k-points) on 4 vCPUs, summing to 28 s.", "Our DFT code, HSE06 single point with band energies (6 atoms, 128 k-points, bands at 3 k-points): 21 s on 16 vCPUs (AMD EPYC).", "Our DFT code, r²SCAN DFPT Γ-point phonons, permittivity and Born charges with their ground state (6 atoms, 128 k-points, further k-points of its own for the field's response): 44 s on 4 vCPUs (AMD EPYC 9R45).", "pydefect, finite-size charge corrections, 37 runs: 1 to 3 s each on 4 vCPUs (AMD EPYC), summing to 96 s.", "Its runs, timed or not, include those on the perfect crystal, and the semilocal search for the defect's structures."]}}